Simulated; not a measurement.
{"material": "WSTe on PdS₂", "family": "stacked monolayers of transition-metal dichalcogenides", "design": {"first": "PdS2", "second": "WSTe"}, "what": "The band offsets of one monolayer on another. The barrier for an electron is the second sheet's conduction edge less the first's, and for a hole the first's valence edge less the second's. Where a sheet's two faces are of different elements, the one named last faces the other sheet. A polar sheet's free structure may be given either way up. No sheet's stability was tested. Structures are Cartesian, in Å.", "method": "Each free sheet is relaxed in r²SCAN+rVV10 within its structure type, after a rough relaxation in PBEsol. Its band edges against the vacuum are HSE06's, with r²SCAN's shift by spin–orbit coupling. A slightly strained common cell, relaxed in r²SCAN+rVV10, adds the dipole that joining makes. It stands for a twisted or incommensurate stack, on which the spacing and binding depend. The sheets' mixing of states and screening of each other are left out, as are excitons, and an alloy is one ordered cell. All is in VASP, without spin polarisation.", "check_against_measurements": {"summary": "Five measured barriers for electrons, all between dichalcogenides of Mo, W or Pt, were missed by 0.07 eV on average, and the difference between two that share a sheet by 0.13 eV, against 0.29 for predicting no change. Three are differences of excitons' energies that neglect their binding, so are probably too small (Baranowski 2017, Catanzaro 2023, Zhao 2024), one is converted from a valence offset (Li 2021, with Goryca 2019's gaps), and the only one from tunnelling spectra was missed by 0.26 eV (Zhang 2025). No polar sheet, no sheet of Zr, Hf or Pd, and no gap or binding energy was checked.", "properties": {"barrier for electrons": {"bar": "missed, with only five measured junctions and four independent changes, where it asks for six of each (their error in a change was 0.13 eV, against 0.29 for predicting none)", "least_change_taken_as_resolved": "0.3 eV"}}, "failed": {"barrier for holes": "an error in a change of 1.12 eV, against a bar of 0.35 and 1.07 for predicting no change, mostly through three doubtful measurements among nine"}}, "first": {"name": "PdS2", "formula": "PdS2", "structure_type": "pentagons, like PdSe₂", "edges_against_the_facing_vacuum_eV": {"r2SCAN": {"valence": -5.717, "conduction": -4.298}, "HSE06": {"valence": -6.219, "conduction": -3.982}, "HSE06_with_spin_orbit_shift": {"valence": -6.212, "conduction": -3.998}}, "edges_in_this_cell's_zone": ["0.41 Å⁻¹ from Γ", "0.81 Å⁻¹ from Γ"], "gap_eV": 2.214, "least_direct_gap_eV": 2.674, "vacuum_rise_from_far_to_facing_side_eV": -0.0, "before_relaxing": {"symbols": ["Pd", "Pd", "S", "S", "S", "S"], "cell": [[5.4168, 0.0, 0.0], [0.0, 5.5388, 0.0], [0.0, 0.0, 15.3176]], "positions": [[0.0, 0.0, 7.6588], [2.7084, 2.7694, 7.6588], [2.112552, -0.636962, 7.0], [-2.112552, 0.636962, 8.3176], [0.595848, 2.132438, 7.0], [-0.595848, -2.132438, 8.3176]]}, "relaxed": {"symbols": ["Pd", "Pd", "S", "S", "S", "S"], "cell": [[5.40475, 0.0, 0.0], [0.0, 5.522563, 0.0], [0.0, 0.0, 15.2937]], "positions": [[0.0, 0.0, 7.64685], [2.702375, 2.761282, 7.64685], [2.150235, 4.914822, 7.0], [3.254515, 0.607741, 8.2937], [0.55214, 2.15354, 7.0], [4.85261, 3.369023, 8.2937]]}}, "second": {"name": "WSTe", "formula": "WTeS", "structure_type": "trigonal prisms, like MoS₂", "edges_against_the_facing_vacuum_eV": {"r2SCAN": {"valence": -4.419, "conduction": -3.064}, "HSE06": {"valence": -4.64, "conduction": -2.903}, "HSE06_with_spin_orbit_shift": {"valence": -4.597, "conduction": -2.948}}, "edges_in_this_cell's_zone": ["0.06 Å⁻¹ from Γ", "K"], "gap_eV": 1.649, "least_direct_gap_eV": 1.746, "vacuum_rise_from_far_to_facing_side_eV": -1.481, "before_relaxing": {"symbols": ["S", "W", "Te"], "cell": [[3.1702, 0.0, 0.0], [-1.5851, 2.745474, 0.0], [0.0, 0.0, 17.635568]], "positions": [[0.0, 1.830316, 7.0], [0.0, 0.0, 8.583144], [0.0, 1.830316, 10.635568]]}, "relaxed": {"symbols": ["S", "W", "Te"], "cell": [[3.349885, 0.0, 0.0], [-1.674943, 2.901086, 0.0], [0.0, 0.0, 17.371237]], "positions": [[-0.0, 1.934057, 7.0], [-0.0, 0.0, 8.476005], [-0.0, 1.934057, 10.371237]]}}, "alignment": "type II, with electrons in PdS₂ and holes in WSTe, 0.68 eV apart", "barriers_from_first_into_second_eV": {"electron": 0.97, "hole": -1.535}, "stack": {"principal_strains": [[0.0003, -0.0119], [0.0123, -0.0003]], "spacing_A": 3.494, "rigid_binding_meV_per_A2": 17.05, "rise_of_second_sheet_by_the_dipole_eV": -0.08, "before_relaxing": {"symbols": ["Pd", "Pd", "S", "S", "S", "S", "Pd", "Pd", "S", "S", "S", "S", "Pd", "Pd", "S", "S", "S", "S", "Pd", "Pd", "S", "S", "S", "S", "Pd", "Pd", "S", "S", "S", "S", "S", "W", "Te", "S", "W", "Te", "S", "W", "Te", "S", "W", "Te", "S", "W", "Te", "S", "W", "Te", "S", "W", "Te", "S", "W", "Te", "S", "W", "Te", "S", "W", "Te", "S", "W", "Te", "S", "W", "Te", "S", "W", "Te", "S", "W", "Te", "S", "W", "Te"], "cell": [[12.108395, 0.0, 0.0], [0.338015, 12.183188, 0.0], [0.0, 0.0, 22.156937]], "positions": [[9.889526, 7.309913, 7.64685], [6.223205, 6.091594, 7.64685], [5.714023, 3.942323, 7.0], [6.732388, 8.240866, 8.2937], [8.404578, 5.658487, 7.0], [4.041833, 6.524701, 8.2937], [7.33264, 2.436638, 7.64685], [3.66632, 1.218318, 7.64685], [3.495153, 11.252236, 7.0], [4.175503, 3.36759, 8.2937], [5.847692, 0.785212, 7.0], [1.484948, 1.651426, 8.2937], [5.113771, 9.746551, 7.64685], [1.44745, 8.528231, 7.64685], [0.938268, 6.37896, 7.0], [1.956633, 10.677503, 8.2937], [3.628822, 8.095125, 7.0], [11.374474, 8.961339, 8.2937], [2.556885, 4.873275, 7.64685], [10.99896, 3.654956, 7.64685], [10.489778, 1.505685, 7.0], [11.508143, 5.804228, 8.2937], [1.071937, 3.22185, 7.0], [8.817588, 4.088063, 8.2937], [0.0, 0.0, 7.64685], [8.78009, 10.964869, 7.64685], [8.270908, 8.815598, 7.0], [8.951258, 0.930953, 8.2937], [10.961463, 10.531763, 7.0], [6.598719, 11.397976, 8.2937], [10.476112, 7.750651, 15.156937], [11.859047, 9.104338, 13.680932], [10.476112, 7.750651, 11.7857], [9.578749, 4.501801, 15.156937], [10.961683, 5.855488, 13.680932], [9.578749, 4.501801, 11.7857], [8.681385, 1.252951, 15.156937], [10.064319, 2.606638, 13.680932], [8.681385, 1.252951, 11.7857], [8.122036, 10.187289, 15.156937], [9.504971, 11.540976, 13.680932], [8.122036, 10.187289, 11.7857], [7.224673, 6.938438, 15.156937], [8.607607, 8.292126, 13.680932], [7.224673, 6.938438, 11.7857], [6.327309, 3.689588, 15.156937], [7.710243, 5.043275, 13.680932], [6.327309, 3.689588, 11.7857], [5.429945, 0.440738, 15.156937], [6.81288, 1.794425, 13.680932], [5.429945, 0.440738, 11.7857], [4.870597, 9.375076, 15.156937], [6.253531, 10.728763, 13.680932], [4.870597, 9.375076, 11.7857], [3.973233, 6.126226, 15.156937], [5.356167, 7.479913, 13.680932], [3.973233, 6.126226, 11.7857], [3.075869, 2.877376, 15.156937], [4.458804, 4.231063, 13.680932], [3.075869, 2.877376, 11.7857], [2.516521, 11.811714, 15.156937], [3.56144, 0.982213, 13.680932], [2.516521, 11.811714, 11.7857], [1.619157, 8.562864, 15.156937], [3.002091, 9.916551, 13.680932], [1.619157, 8.562864, 11.7857], [0.721793, 5.314013, 15.156937], [2.104728, 6.6677, 13.680932], [0.721793, 5.314013, 11.7857], [11.932825, 2.065163, 15.156937], [1.207364, 3.41885, 13.680932], [11.932825, 2.065163, 11.7857], [11.373476, 10.999501, 15.156937], [0.31, 0.17, 13.680932], [11.373476, 10.999501, 11.7857]]}, "relaxed": {"symbols": ["Pd", "Pd", "S", "S", "S", "S", "Pd", "Pd", "S", "S", "S", "S", "Pd", "Pd", "S", "S", "S", "S", "Pd", "Pd", "S", "S", "S", "S", "Pd", "Pd", "S", "S", "S", "S", "S", "W", "Te", "S", "W", "Te", "S", "W", "Te", "S", "W", "Te", "S", "W", "Te", "S", "W", "Te", "S", "W", "Te", "S", "W", "Te", "S", "W", "Te", "S", "W", "Te", "S", "W", "Te", "S", "W", "Te", "S", "W", "Te", "S", "W", "Te", "S", "W", "Te"], "cell": [[12.108395, 0.0, 0.0], [0.338015, 12.183188, 0.0], [0.0, 0.0, 22.207557]], "positions": [[9.880323, 7.309433, 7.701231], [6.223742, 6.091404, 7.700954], [5.699456, 3.944058, 7.023636], [6.744661, 8.24712, 8.349617], [8.404362, 5.658659, 7.017914], [4.033614, 6.549283, 8.333204], [7.328172, 2.432402, 7.695475], [3.667944, 1.217285, 7.715856], [3.480998, 11.260252, 7.026611], [4.199126, 3.372103, 8.367416], [5.847394, 0.780203, 7.037704], [1.481633, 1.652433, 8.36005], [5.105765, 9.748547, 7.696721], [1.447316, 8.520733, 7.69624], [0.922117, 6.373185, 7.034042], [1.971032, 10.667106, 8.34627], [3.62989, 8.100224, 7.0], [11.36858, 8.965857, 8.354814], [2.554261, 4.873953, 7.714334], [10.999785, 3.650648, 7.704512], [10.489848, 1.507164, 7.006699], [11.510758, 5.803485, 8.35595], [1.079206, 3.21892, 7.042198], [8.801805, 4.090212, 8.332399], [-0.000954, -0.001682, 7.706839], [8.78623, 10.95734, 7.695723], [8.257036, 8.815843, 7.022357], [8.976934, 0.927131, 8.326103], [10.970905, 10.526849, 7.032075], [6.600615, 11.393364, 8.344686], [10.47692, 7.755808, 15.193413], [11.860799, 9.109991, 13.718122], [10.474277, 7.745021, 11.837289], [9.582452, 4.505719, 15.204148], [10.969567, 5.862672, 13.732595], [9.588898, 4.501957, 11.855419], [8.677843, 1.246887, 15.202058], [10.0685, 2.611085, 13.740574], [8.671754, 1.257959, 11.862769], [8.118147, 10.183289, 15.192813], [9.505521, 11.538268, 13.72767], [8.124782, 10.186141, 11.82743], [7.226249, 6.937806, 15.197814], [8.607029, 8.295566, 13.723278], [7.226299, 6.924936, 11.841245], [6.328147, 3.688601, 15.207557], [7.711264, 5.042707, 13.734065], [6.330619, 3.687005, 11.835425], [5.430319, 0.433178, 15.199888], [6.806782, 1.801925, 13.738894], [5.423738, 0.452526, 11.83984], [4.871102, 9.377681, 15.189297], [6.255, 10.733089, 13.716554], [4.868202, 9.371823, 11.826901], [3.974346, 6.122672, 15.201347], [5.359388, 7.483167, 13.72782], [3.974515, 6.111246, 11.859288], [3.072518, 2.876309, 15.2059], [4.464489, 4.225726, 13.736023], [3.070867, 2.874763, 11.849767], [2.514506, 11.80602, 15.197177], [3.562546, 0.987445, 13.738208], [2.520693, 11.822783, 11.844679], [1.616755, 8.565642, 15.193214], [3.002187, 9.918966, 13.720358], [1.619673, 8.556621, 11.829456], [0.722329, 5.314271, 15.204084], [2.104202, 6.671389, 13.733828], [0.731228, 5.308299, 11.843268], [11.933124, 2.061079, 15.205344], [1.204801, 3.419848, 13.734889], [11.923055, 2.068105, 11.83912], [11.374276, 10.99446, 15.19267], [0.308727, 0.176185, 13.726862], [11.3742, 11.005173, 11.82746]]}}, "run_times": ["r²SCAN+rVV10 relaxation of a free sheet in VASP, on 6×6 k-points (6 atoms): 737 s on 16 vCPUs (Intel Xeon).", "r²SCAN and HSE06 bands of a free sheet in VASP, on 10×8 k-points (6 atoms): 448 s on 16 vCPUs (Intel Xeon).", "r²SCAN bands of a free sheet with spin–orbit coupling in VASP, on 20×16 k-points (6 atoms): 824 s on 16 vCPUs (Intel Xeon).", "r²SCAN+rVV10 relaxation of a free sheet in VASP, on 10×10 k-points (3 atoms): 247 s on 16 vCPUs (Intel Xeon).", "r²SCAN and HSE06 bands of a free sheet in VASP, on 18×18 k-points (3 atoms): 421 s on 16 vCPUs (AMD EPYC).", "r²SCAN bands of a free sheet with spin–orbit coupling in VASP, on 36×36 k-points (3 atoms): 406 s on 16 vCPUs (Intel Xeon).", "r²SCAN+rVV10 search for the stack's spacing in VASP, on 2×2 k-points (75 atoms): 500 s on 60 vCPUs (Intel Xeon).", "r²SCAN+rVV10 relaxation of the stack in VASP, on 2×2 k-points (75 atoms): 1,395 s on 60 vCPUs (Intel Xeon).", "r²SCAN+rVV10 energy and dipole of the stack in VASP, on 2×2 k-points (75 atoms): 796 s on 60 vCPUs (AMD EPYC).", "r²SCAN+rVV10 energy and dipole of the stack's lower sheet in VASP, on 2×2 k-points (30 atoms): 195 s on 60 vCPUs (Intel Xeon).", "r²SCAN+rVV10 energy and dipole of the stack's upper sheet in VASP, on 2×2 k-points (45 atoms): 325 s on 60 vCPUs (Intel Xeon)."]}